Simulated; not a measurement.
{"formula": "CaSi2B2O8", "space_group": "Pnma", "property": "band gap under pressure", "method": {"name": "r²SCAN, from cells of slightly less and more volume with the shape and atoms relaxed, at 0 K", "program": "dft", "known_error": "In our tests of r²SCAN on nine mostly stiff crystals without moments, the gap's dE/d ln V was on average 1.0 eV from the measured one and its dE/dP 7 meV per GPa, though a soft crystal's error per GPa can be many times that."}, "notes": ["The remaining notes are on the crystal's structure and ground state.", "The gap in r²SCAN is typically 20 to 30% too narrow, by our tests."], "structure": {"cell": {"a": 8.038, "b": 7.734, "c": 8.773}, "sites": [["Ca", "4c", 0.1146, 0.25, 0.0769], ["Si", "8d", 0.0531, 0.0556, 0.6925], ["B", "8d", 0.2418, 0.0794, 0.4195], ["O", "4c", 0.3168, 0.25, 0.4288], ["O", "4c", 0.4859, 0.25, 0.8366], ["O", "8d", 0.1009, 0.0786, 0.3142], ["O", "8d", 0.126, 0.0423, 0.865], ["O", "8d", 0.1935, 0.0035, 0.5681]], "relaxed_in": "r²SCAN", "starting_structure": "a measured one from the Crystallography Open Database"}, "values": {"gap_slope_with_pressure_meV_per_GPa": 49.1, "gap_slope_with_log_volume_eV": -5.34, "least_direct_gap_slope_with_log_volume_eV": -5.34, "hydrostatic_bulk_modulus_GPa": 109}, "measured": ["Measured: bulk modulus 113.6 GPa (danburite, single crystal, 298 K, pressure derivative fixed at 4, single-crystal X-ray diffraction).", "Measured: bulk modulus 113.6 GPa (danburite, single crystal, isothermal, K' fixed at 4, single-crystal X-ray diffraction)."], "ground_state": {"method": "r²SCAN", "program": "dft", "energy_above_hull_meV_per_atom": 0, "band_gap_eV": 6.48, "magnetic_order": "none"}, "notes_on_the_results": {"notes": ["With 2% less and more volume (steps of 0.02 in ln V), and the shape and atoms relaxed, the pressure changes by +2.26 and −2.10 GPa, which is a bulk modulus of 109 GPa. Each 1% of volume changes a by 0.50%, b by 0.23% and c by 0.28%.", "The r²SCAN gap changes by +104 meV when squeezed and by −110 meV when stretched, so dE/d ln V is −5.34 eV and dE/dP is 49.1 meV per GPa.", "The gap stays direct, so the least direct gap has nearly the same slope."]}, "run_times": {"this_property": ["r²SCAN relaxation in a fixed cell, 6 runs (52 atoms, 96 k-points): from 29 s (2 steps) to 64 s (6 steps) on 16 vCPUs (AMD EPYC), summing to 4.7 min.", "r²SCAN single point with band energies, 3 runs (52 atoms, 3×3×3 k-mesh, bands at 33 k-points): 20 to 24 s each on 16 vCPUs (AMD EPYC), summing to 67 s.", "Together these used 92 vCPU-minutes."]}}